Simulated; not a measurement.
{"formula": "NbMnP", "space_group": "Pnma", "property": "altermagnetism and spin splitting", "method": {"name": "r²SCAN", "program": "The DFT code and BoltzTraP2 26.3.1", "known_error": "Its classing of a given order agreed with a second analysis for all 137 antiferromagnets in our tests, and r²SCAN overstated the largest splitting by 40% in the one metal that we set against photoemission (Yang et al., arXiv:2405.12575)."}, "notes": ["A mean splitting is over a k-mesh with points where symmetry allows no splitting, which in our tests made it typically 5% too low, and can hide most of a small one.", "The remaining notes are on the crystal's structure and ground state.", "r²SCAN can give a metal moments that are too large, or that the real one lacks, and can choose the wrong order."], "values": {"is_altermagnet": true, "largest_spin_moment_within_a_sphere_μB": 2.48, "wave_type": "d", "mean_splitting_in_the_top_1_eV_of_filled_states_eV": 0.088, "mean_splitting_in_the_bottom_1_eV_of_empty_states_eV": 0.067, "largest_splitting_in_those_filled_states_eV": 0.486, "largest_spin_polarisation_of_a_current_percent": 11, "is_clearly_below_other_sorts_of_order": null, "best_other_order_less_best_altermagnet_meV_per_magnetic_atom": 27}, "measured": ["Measured: ordered moment 1.2 μB (orthorhombic Pnma, for Mn, earlier magnetic structure determination).", "Measured: ordered moment 1.2 μB (for Mn)."], "structure": {"cell": {"a": 6.22, "b": 3.504, "c": 7.421}, "sites": [["Nb", "4c", 0.0331, 0.25, 0.1669], ["Mn", "4c", 0.1393, 0.25, 0.5612], ["P", "4c", 0.2671, 0.25, 0.8679]], "relaxed_in": "r²SCAN", "starting_structure": "a calculated one from the Materials Project"}, "ground_state": {"method": "r²SCAN", "program": "dft", "energy_above_hull_meV_per_atom": 0, "magnetic_order": "antiferromagnetic"}, "notes_on_the_results": {"notes": ["In the calculated order, spins are parallel out to 3.50 Å, and opposed in all of the Mn–Mn pairs at 4.19 Å and in all at 4.33 Å. The real crystal's pattern can be another.", "It is an altermagnet, of d-wave type. No translation or inversion takes one spin's atoms to the other's, but a twofold screw rotation does. So the two spins' bands are split, with a sign that changes across two surfaces through Γ. Of the orders that were searched, the best that isn't an altermagnet lies 31 meV per Mn higher. That compares the best order of each sort on the structure and k-points of the search's rougher runs, and so leaves out what each gains by relaxing. An order that alternates from cell to cell is no altermagnet. For each of the 7 distinct ways to double the cell, the one that is most like this order was also run, with no atom moved from this order's own relaxed structure. The lowest of those, which alternates across the (100) planes, lies 27 meV per Mn higher. The energy that is given for the best other order counts the lowest of the doubled cells too.", "The splittings leave out spin–orbit coupling, and are between each band and the same band of the other spin at its k-point. The largest splitting found in the top 1 eV of the filled states is 0.49 eV, between −0.48 and +0.01 eV from the Fermi level, at a point near k = (0.31, 0.21, 0.36). Bands are paired in order of energy, which understates a splitting where they cross. By BoltzTraP2, at 300 K and with one relaxation time for both spins, a current is polarised by up to 11%, one way along [1 0 1] and the other way along [1 0 −1]. Here k is in the reciprocal axes of the conventional cell."]}, "run_times": {"this_property": ["BoltzTraP2, band interpolation and Boltzmann transport for one spin (12 atoms, 7 bands, 371 irreducible k-points): 2 s on 16 vCPUs (Intel Xeon).", "r²SCAN single point, 8 runs (spin-polarised): from 2.0 min to 11 min (both of those: 24 atoms, 144 k-points) on 4 vCPUs (Intel Xeon), summing to 46 min.", "Together these used 3.1 vCPU-hours."]}}